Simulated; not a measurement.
{"formula": "ZnW2O6", "space_group": "Cc", "property": "orbital make-up of the electronic states", "method": {"name": "r²SCAN+U (U = 3 eV on W), with Löwdin's projections of the states", "program": "our DFT code", "known_error": "In our tests on eleven compounds of Cr to Ni, VASP's U, which acts on other orbitals than our DFT code's, gave the d states 1 to 9 points more of the valence edge, in one made the lowest empty state another band's, and moved the d states' centre up by up to 0.4 eV and the anion's p down by up to 0.6 in the five where those were compared, while another choice of orbitals often changes a share by 10 to 60% of itself."}, "notes": ["Our DFT code projects the states on free atoms' orbitals, made orthogonal by Löwdin's method, and our own script averages over energy, so counts and shares are approximate.", "A shell's centre is the mean energy of the middle 80% of its filled states, over all its element's atoms, and its marks are the means around their 10% and 90% points. Its count includes its share of the bonds, so a formally empty shell has one too.", "What a shell has below the lowest energy that is counted, as in the 2s bands of N, O and F, is left out, so its count can be short.", "In our tests against measurement (in arXiv:1505.05245 and arXiv:2007.11150), r²SCAN put the d states of Zn and Cd 1.6 to 3.2 eV too high.", "Energies are from the valence-band top, and states are counted down to −12 eV, or −17 for Zn 3d. A shell may have gaps between its marks, so its centre is a mean and needn't be a level. Weight in a distant band can pull a mark far out, and the centre too.", "The U lowers the filled states of the shell that it acts on and raises the empty ones, so these figures depend on its size.", "The shares of the highest filled and the lowest empty state are means over any states that are degenerate with them. Those within 0.3 eV can differ, since a flatter band nearby can outweigh that state.", "The rest of the states lies in shells that aren't named, such as most elements' outer s, or in no orbital, as between the atoms. Most metals' empty p shells aren't projected on, so their neighbours' counts and shares take in part of that weight.", "These states are calculated without spin–orbit coupling, which would split W 5d.", "The remaining notes are on the crystal's structure and ground state.", "The gap in r²SCAN+U may be too narrow, but a U on Mo or W can also open a gap in a crystal that is really a metal.", "The magnetic orders were compared without spin–orbit coupling, which is strong on W, and can change which is lowest.", "r²SCAN+U can choose the wrong magnetic order, or give one to a crystal that really has none.", "A U can give moments to a compound with one d electron that really has none, as it does the metal SrVO₃, and VO₂, whose ions really pair.", "With a U, an order of the d orbitals can distort a crystal far more than it really does."], "caution": "The crystal's structure or ground state is in some doubt; see the notes after the results.", "values": {"filled_shells": {"Zn 3d": {"electrons_per_atom": 9.9, "centre_eV": -6.67, "lower_mark_eV": -7.6, "upper_mark_eV": -4.6}, "W 5d": {"electrons_per_atom": 3.2, "centre_eV": -5.4, "lower_mark_eV": -8.1, "upper_mark_eV": -0.5}, "O 2p": {"electrons_per_atom": 5.0, "centre_eV": -4.92, "lower_mark_eV": -7.8, "upper_mark_eV": -2.8}}, "shares_within_0.3_eV_of_the_valence_band_top_percent": {"W 5d": 55, "O 2p": 40, "Zn 3d": 1, "the rest": 4}, "shares_within_0.3_eV_of_the_conduction_band_bottom_percent": {"W 5d": 73, "O 2p": 23, "the rest": 3}, "shares_of_the_highest_filled_state_percent": {"W 5d": 56, "O 2p": 40, "Zn 3d": 1, "the rest": 3}, "shares_of_the_lowest_empty_state_percent": {"W 5d": 76, "O 2p": 22, "the rest": 2}, "other_spins_edge_below_the_valence_band_top_eV": 0.01, "other_spins_edge_above_the_conduction_band_bottom_eV": 0.36, "top_and_bottom_have_opposite_spins": true}, "structure": {"cell": {"a": 10.15, "b": 11.252, "c": 8.978, "beta": 123.74}, "sites": [["Zn", "4a", 0, 0.1228, 0], ["Zn", "4a", 0.0006, 0.3758, 0.501], ["W", "4a", 0.1022, 0.1296, 0.7409], ["W", "4a", 0.11, 0.3798, 0.2476], ["W", "4a", 0.3559, 0.1254, 0.2555], ["W", "4a", 0.3664, 0.3739, 0.7591], ["O", "4a", 0.0054, 0.4878, 0.3122], ["O", "4a", 0.0061, 0.2376, 0.8207], ["O", "4a", 0.1792, 0.2632, 0.6792], ["O", "4a", 0.1815, 0.2425, 0.1854], ["O", "4a", 0.1845, 0.4886, 0.6801], ["O", "4a", 0.1858, 0.005, 0.1901], ["O", "4a", 0.3085, 0.3733, 0.4961], ["O", "4a", 0.3125, 0.124, 0.0122], ["O", "4a", 0.42, 0.3743, 0.0023], ["O", "4a", 0.4261, 0.1222, 0.4923], ["O", "4a", 0.4917, 0.2391, 0.8108], ["O", "4a", 0.4958, 0.491, 0.3177]], "relaxed_in": "r²SCAN+U (U = 3 eV on W)", "starting_structure": "a calculated one from the Alexandria database"}, "ground_state": {"method": "r²SCAN+U", "program": "our DFT code", "energy_above_hull_meV_per_atom": 105, "magnetic_order": "ferrimagnetic"}, "notes_on_the_results": {"notes": ["The remaining notes are on the crystal's structure and ground state.", "The crystal's relaxation began in space group Pmn2_1 with 18 atoms in the primitive cell, and didn't keep that symmetry.", "One compound that might be among its lowest competing phases, W₈O₂₁ (from the Materials Project, space group Pbam, with 116 atoms in its primitive cell), went uncalculated, so the energy above the hull may be too low.", "The electrons with a U may settle in several states, and this is the lowest that a search found in this cell."]}, "run_times": {"this_property": ["Our DFT code, r²SCAN+U single point with density of states (36 atoms, 100 k-points, 8×8×8 k-mesh for the density of states, spin-polarised): 12 min on 16 vCPUs (AMD EPYC)."]}}